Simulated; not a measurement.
{"formula": "MgRuSn", "space_group": "Fdd2", "property": "band gap", "method": {"name": "HSE06, without phonons or spin–orbit coupling, but for the values that name the coupling", "program": "dft", "known_error": "In our tests on 13 compounds of Ru, Rh or Os without moments, to which it gave under 2.3 eV, HSE06's gap was always wider than the measured one, by 0.35 eV on average."}, "notes": ["HSE06's band edges were sought on its k-mesh, at points where the ground state's bands lie at or near their edges, and where its own levels pointed to a narrower gap. So a place that symmetry doesn't fix is usually taken from those bands, and is only rough.", "The change that spin–orbit coupling makes to the gap is from HSE06 made self-consistent with it.", "Coordinates of k are in the reciprocal axes of the conventional cell."], "caution": "The crystal's structure or ground state is in some doubt; see the notes after the results.", "values": {"band_gap_eV": 0.28, "gap_type": "indirect", "valence_top_at": "Γ", "conduction_bottom_at": "near k = (0.67, 0, 0)", "least_direct_gap_eV": 1.11, "least_direct_gap_at": "near k = (0.15, 1, 0.58)", "band_gap_with_spin_orbit_eV": 0.28, "least_direct_gap_with_spin_orbit_eV": 1.08}, "structure": {"cell": {"a": 5.022, "b": 9.463, "c": 8.58}, "sites": [["Mg", "8a", 0, 0, 0], ["Ru", "8a", 0, 0, 0.3232], ["Sn", "8a", 0, 0, 0.655]], "relaxed_in": "r²SCAN", "starting_structure": "a calculated one from the Alexandria database"}, "ground_state": {"method": "r²SCAN", "program": "dft", "energy_above_hull_meV_per_atom": 41, "band_gap_eV": 0.0, "band_gap_with_spin_orbit_eV": 0.0, "magnetic_order": "none"}, "notes_on_the_results": {"notes": ["The remaining notes are on the crystal's structure and ground state.", "The crystal lies 41 meV per atom above another structure of this formula, one from OQMD in space group P4/nmm.", "The ground state's bands, in r²SCAN, touch or overlap only slightly, and that functional can close a real gap."]}, "run_times": {"this_property": ["HSE06 single point with band energies, 2 runs (6 atoms): 12 s (32 k-points, bands at 3 k-points) and 28 s (189 k-points, bands at 7 k-points) on 16 vCPUs (AMD EPYC).", "HSE06+SOC single point with band energies (6 atoms, 32 k-points, bands at 3 k-points): 65 s on 16 vCPUs (AMD EPYC).", "Together these used 28 vCPU-minutes."]}}